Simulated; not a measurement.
{"formula": "ZnTiN2", "space_group": "Pna2_1", "property": "Bader charges", "method": {"name": "r²SCAN, with Bader's analysis of the density", "program": "our DFT code", "known_error": "In our tests on over 100 crystals, our DFT code's and VASP's mean charges of an element differed by 0.01 e in the median, and by about 0.3 e at most, in perchlorates, where our DFT code's match a calculation with all the electrons."}, "notes": ["A Bader charge is not an oxidation state: in a salt it's usually smaller, and in an alloy it also counts how the atoms share the space.", "Our own script averages the atoms' charges, and gives any maximum of the density on a bond between two like atoms of a non-metal or metalloid to those atoms.", "The remaining notes are on the crystal's structure and ground state.", "The gap in r²SCAN is typically 20 to 30% too narrow, by our tests."], "caution": "The crystal's structure or ground state is in some doubt; see the notes after the results.", "values": {"mean_charges_e": {"Zn": 1.13, "Ti": 2.04, "N": -1.59}, "mean_basin_volumes_Å3": {"Zn": 10.7, "Ti": 8.4, "N": 14.4}}, "structure": {"cell": {"a": 5.653, "b": 6.525, "c": 5.189}, "sites": [["Zn", "4a", 0.0867, 0.124, 0], ["Ti", "4a", 0.0835, 0.6258, 0.0008], ["N", "4a", 0.0709, 0.6147, 0.6301], ["N", "4a", 0.0896, 0.1349, 0.6058]], "relaxed_in": "r²SCAN", "starting_structure": "a calculated one from the Materials Project"}, "ground_state": {"method": "r²SCAN", "program": "our DFT code", "energy_above_hull_meV_per_atom": 0, "magnetic_order": "none"}, "notes_on_the_results": {"notes": ["The remaining notes are on the crystal's structure and ground state.", "Only estimates put some other structures of this formula higher, so one may still be lower. They rest partly on a stored DFT result in our DFT code's r²SCAN, and partly on a structure that a learned potential relaxed, and DFT didn't."]}, "run_times": {"this_property": ["Our DFT code, r²SCAN single point with Bader charges (16 atoms, 200 k-points): 36 s on 4 vCPUs (AMD EPYC)."]}}